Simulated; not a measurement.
{"material": "amorphous Zn₄₆In₂₀Ga₁₇Si₁₇ oxide", "nominal_atomic_percent": {"Ga": 7.22, "In": 8.49, "O": 57.54, "Si": 7.22, "Zn": 19.53}, "how_its_cells_were_made": "The learned potential PET-MAD-S 1.6 cooled 6 melts of about 102 atoms (starting temperature 2900 to 3500 K) at 63 to 77 K/ps, with its pressure corrected to DFT's, to 45% of their starting temperature, and then to 300 K in a few ps. VASP, in r²SCAN+rVV10 without spin, then relaxed each glass's atoms and volume at 0 K. Springs kept the hot anions from pairing. So fast a quench leaves more disorder than a real glass has, and the composition may really crystallise or unmix.", "cell": "Number 4 of 6. One cell's values scatter about the glass's.", "atoms_in_the_cell": {"Ga": 7, "In": 9, "O": 60, "Si": 8, "Zn": 20}, "structure": {"method": "A learned potential's quench, last relaxed in r²SCAN+rVV10 by our DFT code.", "cubic_cell_side_angstrom": 10.907, "positions_angstrom": {"Ga": [[7.7, 0.59, 8.52], [10.8, 3.52, 2.48], [4.4, 1.46, 2.16], [0.46, 5.08, 5.95], [7.55, 5.51, 9.49], [0.53, 9.49, 4.24], [0.52, 2.11, 6.63]], "In": [[7.17, 6.93, 1.1], [2.94, 1.46, 9.83], [9.7, 8.86, 10.15], [6.44, 3.8, 7.21], [3.73, 0.86, 6.08], [5.91, 8.4, 5.23], [6.84, 10.45, 0.34], [7.92, 5.56, 3.97], [0.97, 0.3, 1.15]], "O": [[3.68, 10.23, 10.05], [8.54, 7.95, 8.35], [2.42, 9.63, 1.38], [10.85, 7.06, 10.78], [10.53, 9.56, 1.1], [7.8, 2.21, 7.63], [0.8, 0.2, 3.29], [3.07, 6.85, 9.75], [8.67, 5.63, 0.07], [6.65, 9.71, 9.34], [9.64, 9.41, 4.37], [7.11, 3.93, 5.19], [10.78, 5.25, 1.86], [0.67, 9.08, 8.96], [8.32, 2.73, 0.07], [9.04, 3.53, 3.16], [10.59, 2.05, 1.36], [10.36, 0.58, 6.84], [1.29, 2.81, 3.44], [4.8, 2.62, 6.33], [4.85, 5.14, 7.76], [6.39, 5.72, 2.54], [9.12, 0.0, 9.58], [8.07, 0.95, 4.67], [6.45, 1.23, 9.92], [3.07, 8.12, 7.46], [6.68, 9.68, 3.82], [8.01, 8.78, 0.72], [6.4, 3.89, 9.63], [2.47, 6.74, 1.56], [2.93, 1.6, 1.02], [1.7, 1.22, 5.52], [9.83, 6.01, 5.31], [5.72, 2.71, 1.03], [0.88, 8.02, 3.22], [1.88, 3.72, 6.2], [3.81, 7.59, 4.86], [3.01, 3.46, 9.13], [2.79, 0.65, 7.91], [0.09, 2.76, 8.36], [4.34, 9.82, 5.86], [0.73, 5.76, 7.68], [4.99, 10.61, 1.37], [4.16, 3.58, 3.34], [3.34, 0.98, 3.72], [4.51, 8.13, 0.68], [10.23, 3.39, 5.91], [0.91, 0.91, 10.07], [6.34, 6.73, 9.97], [5.84, 1.38, 3.45], [7.61, 10.15, 7.1], [8.19, 5.05, 7.85], [7.25, 6.9, 5.39], [8.81, 7.04, 2.66], [1.41, 5.59, 4.36], [10.9, 4.37, 10.37], [4.39, 5.38, 0.49], [7.83, 0.35, 2.08], [5.98, 8.07, 7.39], [1.72, 9.27, 5.59]], "Si": [[7.06, 0.3, 3.56], [3.86, 9.66, 0.65], [3.58, 6.77, 0.4], [1.77, 1.33, 3.91], [3.15, 8.67, 5.92], [6.74, 2.65, 10.66], [10.31, 5.59, 0.32], [7.18, 8.87, 8.1]], "Zn": [[9.09, 9.02, 2.5], [4.69, 7.07, 8.45], [4.49, 4.59, 9.69], [10.56, 6.56, 3.51], [5.14, 4.42, 1.96], [1.37, 7.3, 8.58], [1.04, 8.13, 1.25], [10.9, 0.04, 8.56], [9.05, 10.55, 5.79], [8.67, 6.73, 6.72], [8.65, 2.08, 1.87], [2.55, 9.73, 8.57], [9.32, 3.45, 7.74], [10.38, 2.39, 10.31], [3.45, 3.93, 7.18], [2.54, 6.98, 3.51], [8.69, 2.73, 4.95], [5.57, 3.01, 4.5], [1.23, 4.31, 8.88], [2.61, 4.1, 4.27]]}}, "density": {"method": "The volume that VASP's r²SCAN+rVV10 gave after the learned potential's quench.", "known_error": "It was 4% from the measured density (root mean square) in 45 oxide glasses and dense films.", "g_per_cm3": 5.14}, "thermal_conductivity": {"method": "Calculated by the harmonic theory of Allen and Feldman, in r²SCAN+rVV10 without spin, by our plane-wave PAW DFT code. That relaxed the cell's atoms again at its volume, to 0.003 eV/Å, and found its force constants by perturbation theory, at 500 eV and Γ. They were interpolated to 4×4×4 wavevectors, with the long-ranged forces of the Born charges. A mode's diffusivity sums its couplings to the others by the heat flux, and we gave that sum's delta function a Gaussian's standard deviation of 1 meV, which is four spacings of the lower half of the modes. The modes have Bose–Einstein statistics, and the structure is frozen at every temperature. Anharmonicity, the long free paths of sound waves, any electrons' heat and a film's interfaces are left out.", "known_error": "It usually reads low, and it failed its check on films. For about 55 bulk oxide glasses at room temperature, it gave a median 0.8 of the measured value, and 0.65 to 1.1 for eight in ten. About a quarter of those were measured as diffusivities, which we multiplied by our own heat capacities. For 19 oxide and nitride films the median was 0.8 too, but that range was 0.5 to 1.6, and it predicted the changes between one laboratory's films no better than assuming none. In–Zn and In–Ga–Zn oxides read 0.45 to 0.75, and no oxide of Hf or Zr could be checked. Other temperatures are nearly unchecked, and the cold values can be much lower still, as Si₃N₄'s was at 100 K.", "at_300_k_w_per_m_k": 0.696, "along_x_y_and_z_at_300_k_w_per_m_k": [0.662, 0.691, 0.734], "by_temperature_w_per_m_k": {"100 K": 0.415, "150 K": 0.532, "200 K": 0.608, "250 K": 0.66, "300 K": 0.696, "400 K": 0.74, "500 K": 0.765, "600 K": 0.78}}, "dielectric_response": {"method": "Perturbation theory in r²SCAN+rVV10 by our DFT code, on a shifted 2×2×2 mesh, with the ions' part from the harmonic modes at Γ. One soft mode can dominate that part in a cell.", "known_error": "These weren't themselves checked against measurements. In 356 oxide cells both constants were a median 2% above those of a method in VASP, whose static constant erred by about 25% against measured oxides. That one was 1.6 to 1.8 times too high for five of nine films with much La or Zr, and only 0.4 to 0.6 of the four highest measured constants, those of Nb₂O₅, SrTa₂O₆, LaLuO₃ and a bismuth borate.", "electronic_dielectric_constant": 3.61, "static_dielectric_constant": 11.3, "mean_born_charges_e": {"Ga": 2.93, "In": 3.22, "O": -1.95, "Si": 3.18, "Zn": 2.1}}, "run_times": ["r²SCAN+rVV10 relaxation, perturbation theory with a field and Allen–Feldman sums in our DFT code (104 atoms): 622 s on 16 vCPUs (AMD EPYC)."]}